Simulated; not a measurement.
{"formula": "FeNi5Zn2", "space_group": "I4/mmm", "property": "relaxed structure and formation energy", "method": {"name": "r²SCAN", "program": "dft", "known_error": "On magnetic metals in our tests, it missed measured formation enthalpies by 0.08 eV per atom and volumes by 2% on average. Its competing phases and elements may have used any of our builds. Put on one zero, their energies agreed within 0.13 meV per atom in nine of ten, but about one magnetic run in fifty ended in another state."}, "notes": ["A learned potential took the relaxation's first steps, and DFT finished it. No distortion of lower symmetry was looked for, except any that an order of spins or orbitals brings, so the crystal may be unstable against one.", "The hull is built from a list of measured and predicted phases of these elements, in the same method. Most of those were relaxed by a learned potential and then loosely by DFT, which in a few left the potential's cell as it was.", "In our tests the cohesive energies of 22 transition metals missed by 0.4 eV per atom on average, and a compound carries its elements' errors in proportion.", "The states at the Fermi level are averaged over about 0.1 eV.", "A label such as Ni1 counts that element's sites, in the structure's order.", "The formation energy is relative to ferromagnetic bcc Fe, ferromagnetic fcc Ni and hcp Zn.", "Our list of phases has no other structure of this formula, so none was compared.", "r²SCAN puts the magnetic metals Cr, Fe and Co too low in energy beside many of their compounds, so one that has been made can seem unstable, most of all where that element is among its competing phases. In our tests, the formation energies of CoSb, Co₂P, Zr₂Co, HfCo₂, FeGe, FeSi and Cr₃Si lay about 0.1 to 0.2 eV per atom above measured ones, but those of Pt's alloys with Cr or Fe (CrPt₃, FePt, FePt₃ and Fe₃Pt) lay about as far below.", "r²SCAN can give a metal moments that are too large, or that the real one lacks, and can choose the wrong order."], "structure": {"cell": {"a": 3.632, "c": 13.642}, "sites": [["Fe", "2a", 0, 0, 0], ["Ni", "2b", 0, 0, 0.5], ["Ni", "8g", 0, 0.5, 0.1214], ["Zn", "4e", 0, 0, 0.2503]], "relaxed_in": "r²SCAN", "before_relaxation": {"source": "a calculated one from the Alexandria database", "space_group": "I4/mmm", "cell": {"a": 3.67, "c": 13.781}, "sites": [["Fe", "2a", 0, 0, 0], ["Ni", "2b", 0, 0, 0.5], ["Ni", "8g", 0, 0.5, 0.1211], ["Zn", "4e", 0, 0, 0.2505]]}}, "values": {"formation_energy_eV_per_atom": -0.162, "energy_above_hull_meV_per_atom": 30, "cohesive_energy_eV_per_atom": 4.02, "band_gap_eV": 0.0, "states_at_fermi_level_per_eV_per_atom": 0.36, "unenhanced_sommerfeld_coefficient_mJ_per_K2_per_mol_of_atoms": 0.86, "density_g_per_cm3": 8.86, "volume_Å3_per_atom": 11.25, "magnetic_order": "antiferromagnetic", "kind_of_order_is_decided_in_this_method": true, "net_moment_μB_per_formula_unit": 0.0, "dimensions_of_bonding": 3, "is_polar": false, "nearest_neighbours_Å": {"Fe–Ni": 2.46, "Ni–Ni": 2.46, "Ni–Zn": 2.52}, "neighbours": {"Fe": "12 Ni (8 at 2.46 and 4 at 2.57 Å) [cuboctahedron]", "Ni1": "8 Ni at 2.46 Å and 4 Fe at 2.57 Å [cuboctahedron]", "Ni2": "2 Fe at 2.46 Å, 6 Ni (2 at 2.46 and 4 at 2.57 Å) and 4 Zn (2 at 2.52 and 2 at 2.53 Å) [cuboctahedron]", "Zn": "8 Ni (4 at 2.52 and 4 at 2.53 Å) and 4 Zn at 2.57 Å [cuboctahedron]"}, "shortest_distances_of_other_pairs_Å": {"Fe–Zn": 3.41, "Fe–Fe": 3.63}, "lowest_mixture_of_other_formulas": [{"formula": "FeNi3", "space_group": "Pm-3m", "share_of_atoms": 0.5, "formation_energy_eV_per_atom": -0.13, "structure_is_from": "the Materials Project"}, {"formula": "NiZn", "space_group": "P4/mmm", "share_of_atoms": 0.5, "formation_energy_eV_per_atom": -0.254, "structure_is_from": "the Materials Project"}], "energy_above_that_mixture_meV_per_atom": 30}, "run_times": {"relaxation_and_ground_state": ["The learned potential PET-OMat, first guess at the structure, which DFT may not use (8 atoms): 9 s on 4 vCPUs (AMD EPYC).", "r²SCAN single point, 7 runs: from 10 s (8 atoms, 512 k-points, light settings) to 31 s (8 atoms, 1,125 k-points, spin-polarised) on 4 vCPUs (AMD EPYC), summing to 2.1 min.", "r²SCAN single point, 3 runs (16 atoms, spin-polarised): from 14 s (484 k-points) to 19 s (256 k-points, light settings) on 16 vCPUs (AMD EPYC), summing to 48 s.", "r²SCAN relaxation (8 atoms, 400 k-points, spin-polarised, 5 steps): 11 s on 16 vCPUs (AMD EPYC).", "r²SCAN single point with band energies (16 atoms, 484 k-points, bands at 141 k-points, spin-polarised): 29 s on 16 vCPUs (AMD EPYC).", "Together these used 33 vCPU-minutes."]}}